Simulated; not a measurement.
{"formula": "PbCu3V2O8Cl2", "space_group": "Ibam", "property": "refractive index and optical absorption", "method": {"name": "r²SCAN by independent particles, moved to HSE06's gap, without excitons, local fields, phonons or spin–orbit coupling", "program": "dft", "known_error": "We have no test on magnets, and in our tests on 54 other crystals with direct gaps over 1.2 eV, it missed the refractive index measured below the gap by 3% on average."}, "notes": ["The onsets share the error of HSE06's gap. In our tests on nine magnetic oxides of copper, HSE06's gap was always wider than the measured one, by 1.4 eV on average.", "The remaining notes are on the crystal's structure and ground state.", "r²SCAN can choose the wrong magnetic order, or give one to a crystal that really has none."], "caution": "Some of these results are doubtful; see the notes after them.", "structure": {"cell": {"a": 8.927, "b": 11.133, "c": 9.29}, "sites": [["Pb", "4a", 0, 0, 0.25], ["Cu", "4d", 0.5, 0, 0], ["Cu", "8j", 0.2495, 0.3294, 0], ["V", "8g", 0, 0.2955, 0.25], ["O", "16k", 0.098, 0.3897, 0.1343], ["O", "16k", 0.1145, 0.2023, 0.3433], ["Cl", "8j", 0.1875, 0.0842, 0]], "relaxed_in": "r²SCAN", "starting_structure": "a measured one from the Crystallography Open Database"}, "values": {"refractive_index_at_long_wavelengths": 2.16, "electronic_permittivity": 4.67, "refractive_index_at_589_nm": 2.25, "refractive_index_at_589_nm_by_polarisation": {"along a": 2.21, "along b": 2.25, "along c": 2.3}, "birefringence_at_long_wavelengths": 0.081, "birefringence_at_589_nm": 0.091, "abbe_number": 14, "onset_of_direct_absorption_at_1_per_μm_eV": 2.99, "onset_above_band_gap_eV": 0.22, "onset_of_direct_absorption_at_10_per_μm_eV": 3.42, "direct_absorption_at_589_nm_per_μm": 0, "efficiency_of_an_ideal_solar_cell_0.5_μm_thick_by_direct_absorption_percent": 4.5}, "measured": ["Measured: refractive index 2.35 (leningradite, single crystal, at 589 nm, greatest principal value).", "Measured: refractive index 2.29 (leningradite, single crystal, at 589 nm, middle principal value)."], "ground_state": {"method": "r²SCAN", "program": "dft", "energy_above_hull_meV_per_atom": 0, "magnetic_order": "antiferromagnetic"}, "notes_on_the_results": {"notes": ["Every transition is moved up by 1.82 eV, which makes the least direct gap 2.79 eV, as in HSE06. The band gap in HSE06 is 2.76 eV, and without phonons nothing is absorbed between the two.", "The transition across r²SCAN's least direct gap is forbidden or nearly so: its Kane energy 2|p|²/m is under 0.01 eV. The first transition at that point whose mean Kane energy is 1 eV or more lies 2.93 eV higher.", "The polarisations' onsets lie close together: their spread, from where one reaches 1 per μm to where all do, is 0.01 eV.", "Up to 10 eV, the mean ε₂, smoothed by 0.1 eV, has peaks of 1.6 at 3.7 eV and 8.0 at 7.7 eV.", "Sunlight (AM1.5G) offers 3.4 mA/cm² above the band gap of 2.76 eV, of which a film 500 nm thick on a mirror, with no reflection at its front, absorbs 2.0. With only the radiative loss of a perfect absorber with that gap, a film's efficiency would be 4.5%. That is as uncertain as the absorption near the edge.", "The shift exceeds the gap that it corrects, so the strength of the absorption near the edge is uncertain. Where that absorption is strong, the index is uncertain too, even at long wavelengths. In a magnet one shift for all transitions is crude, and those within an ion's own shell, which colour many such crystals, are missing. If p, d or f levels of Pb form a band edge, spin–orbit coupling mixes them, which can brighten a weak or forbidden transition, though not one that parity forbids.", "The remaining notes are on the crystal's structure and ground state.", "Learned potentials relaxed some other structures of this formula and put them higher, and DFT didn't calculate them, so one may still be lower.", "Without a U, the gap in r²SCAN of a compound with moments on an open d shell can be several times too narrow."]}, "run_times": {"this_property": ["HSE06 single point with band energies (64 atoms, 4 k-points, bands at 4 k-points, spin-polarised): 1.8 min on 32 vCPUs (AMD EPYC).", "r²SCAN single point with independent-particle optics (64 atoms, 48 k-points, 24-point k-mesh for the optics, 552 bands, k·p interpolation between the k-points, spin-polarised): 6.1 min on 16 vCPUs (AMD EPYC).", "r²SCAN single point with independent-particle optics (64 atoms, 48 k-points, 1 k-point for the optics, 122 empty bands, spin-polarised): 4.8 min on 16 vCPUs (AMD EPYC).", "Together these used 3.8 vCPU-hours."]}}